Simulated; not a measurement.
{"pair": "Ag–Hg", "atomic_numbers": [47, 80], "series": ["Short-range repulsion between Ag and another atom", "Short-range repulsion between Hg and another atom"], "about": "The energy of two neutral atoms as they're pushed together, over that of the separate atoms in the same method. It sets how an ion scatters and slows in plasma etching, sputtering and implantation. Each value is that of the lowest electronic state found with the nuclei at rest. A real collision can be too fast to stay in that state, and can eject electrons, and in a solid the neighbours change the last few eV.", "method": "All-electron calculations in PySCF, spin-unrestricted, with scalar relativity (spin-free X2C), Gaussian nuclei, density fitting and no spin–orbit coupling. The basis is Dyall's uncontracted all-electron triple-zeta one, to which we added even-tempered diffuse functions, and d and f functions in its gaps. It has no counterpoise correction. Of the functionals, r²SCAN is the main one, and only ωB97M-V has a term for dispersion.", "search": "At each distance r²SCAN searched the spins and the numbers of filled σ, π, δ and φ orbitals, in the like double-zeta basis, with real orbitals and the symmetry C2v. It moved one electron at a time, tried the neighbouring distances' configurations and orbitals, and tried opposite spins on the two atoms. The other methods ranked up to twelve of its configurations within 2 eV of its lowest, in that basis. Its own lowest few and each of theirs were then run in the triple-zeta basis, where each method gives its lowest. They all start from r²SCAN's orbitals, so they can miss a state that it puts higher or lacks, as where Hartree–Fock would part the two spins further, or slide into another of the same symmetry. No solution's stability was tested, so one may be a saddle point, and too high. For each free atom, up to eight within 2 eV were run in every method. A d-block atom was also run from every high-spin filling of its s and d orbitals, and of their hybrids. Under about 100 eV, Hartree–Fock then made a like search of its own for the pair, and gives the lower of its two results. MP2 and CCSD(T) weren't run on that search's states.", "correlated_methods": "CCSD(T) is unrestricted MP2 in the triple-zeta basis, plus the difference between CCSD(T) and MP2 in the double-zeta one, without its highest empty orbitals. For the pair it's the lowest over the configurations that are lowest in r²SCAN, ωB97M-V or MP2. A run with an amplitude over 0.6 has broken down, and isn't counted, for the pair or for an atom. CCSD(T) also needs the same Hartree–Fock determinant in both bases. So under 100 eV it isn't given where a jump in the difference between their MP2 correlation energies suggests otherwise, as at about 0.2% of points. MP2 and CCSD(T) correlate the outer 23 of the 127 electrons, and are given only at distances where a gap still lies between those and the rest. In MP2 tests of four heavy pairs that freeze shallow shells, that raised the repulsion by up to 4% at 20 to 110 eV, and by up to 16% at a few eV.", "formulas": "ZBL, Kr–C and Molière aren't calculations of this pair. They're the general screened Coulomb formulas that simulators of sputtering and implantation use, with the last two on Firsov's screening length, as in SDTrimSP's manual (Mutzke et al., report IPP 2019-02).", "numerical_checks": "A sample of 89 pairs was searched again, about twice as widely. Atoms with open d shells are the hardest to search, and there is one such atom in 39 of those pairs, and two in 14. Of the sample's 1845 distances, the second search was over 0.05 eV lower at 5 (at worst by 0.08 eV, for Mg–La at 2.2 Å, or 4% of its energy of 2.11 eV), and the first at 4 (at worst by 0.12 eV, for Br–Zr at 2 Å, or 7.1% of its energy of -1.67 eV). At 24 test geometries of 12 pairs, a much finer grid, exact integrals on the same density, and dropping fewer nearly dependent functions each moved r²SCAN's repulsion by at most 0.004 eV, and at most 0.7%.", "lab_check": "This sort of pair hasn't been checked against measurements, which we have only for pairs of noble gases. Pairs of noble gases missed our check against 26 curves of 14 pairs, which were fitted to the scattering of fast beams between 1954 and 1974, and mostly come from one review (Leonas, Sov. Phys. Usp. 15, 266 (1973)). At the middles of those curves, from 0.4 to 78 eV, r²SCAN's closest approach is off by a mean 5.4% (the mark was 5%, the signed mean is +3.7% and the worst 13%), CCSD(T)'s by 5.4% and the ZBL formula's by 9.7%. In its changes between pairs, of a mean 0.61 Å, r²SCAN is off by 21% (the mark was a third), with the right sign in 219 of the 222 over 0.1 Å.", "doubts": ["Some of these results are doubtful; see the notes after them."], "free_atoms_in_r²SCAN": {"Ag": {"spin": 1, "highest_filled_level_eV": -4.94}, "Hg": {"spin": 0, "highest_filled_level_eV": -7.01}}, "energies_eV": [{"distance_Å": 0.4, "r²SCAN": 8322.5, "LDA": 8300.5, "PBE0": 8316.8, "ωB97M-V": 8321.6, "Hartree–Fock": 8332.0, "ZBL": 9070.2, "Kr–C": 7891.4, "Molière": 9561.0}, {"distance_Å": 0.45, "r²SCAN": 5801.5, "LDA": 5783.7, "PBE0": 5797.6, "ωB97M-V": 5801.4, "Hartree–Fock": 5809.4, "ZBL": 6389.6, "Kr–C": 5488.3, "Molière": 6908.2}, {"distance_Å": 0.5, "r²SCAN": 4173.3, "LDA": 4159.2, "PBE0": 4170.6, "ωB97M-V": 4173.7, "Hartree–Fock": 4180.3, "ZBL": 4604.8, "Kr–C": 3903.8, "Molière": 5066.7}, {"distance_Å": 0.6, "r²SCAN": 2318.0, "LDA": 2307.1, "PBE0": 2316.2, "ωB97M-V": 2318.4, "Hartree–Fock": 2325.0, "ZBL": 2521.2, "Kr–C": 2083.0, "Molière": 2813.9}, {"distance_Å": 0.7, "r²SCAN": 1337.9, "LDA": 1329.2, "PBE0": 1336.4, "ωB97M-V": 1338.3, "Hartree–Fock": 1343.6, "ZBL": 1455.3, "Kr–C": 1172.1, "Molière": 1610.4}, {"distance_Å": 0.8, "r²SCAN": 790.8, "LDA": 784.4, "PBE0": 789.9, "ωB97M-V": 791.3, "Hartree–Fock": 795.1, "ZBL": 874.0, "Kr–C": 684.7, "Molière": 941.3}, {"distance_Å": 0.9, "r²SCAN": 486.4, "LDA": 481.6, "PBE0": 485.9, "ωB97M-V": 486.9, "Hartree–Fock": 489.9, "MP2": 488.8, "CCSD(T)": 489.2, "ZBL": 541.7, "Kr–C": 410.9, "Molière": 559.0}, {"distance_Å": 1.0, "r²SCAN": 310.5, "LDA": 307.0, "PBE0": 310.5, "ωB97M-V": 311.4, "Hartree–Fock": 313.8, "MP2": 312.7, "CCSD(T)": 313.1, "ZBL": 344.9, "Kr–C": 251.5, "Molière": 336.2}, {"distance_Å": 1.1, "r²SCAN": 201.7, "LDA": 198.9, "PBE0": 202.0, "ωB97M-V": 202.8, "Hartree–Fock": 205.1, "MP2": 203.2, "CCSD(T)": 203.8, "ZBL": 224.8, "Kr–C": 156.2, "Molière": 204.2}, {"distance_Å": 1.2, "r²SCAN": 132.4, "LDA": 130.2, "PBE0": 132.8, "ωB97M-V": 133.4, "Hartree–Fock": 135.4, "MP2": 133.5, "CCSD(T)": 134.2, "ZBL": 149.7, "Kr–C": 98.07, "Molière": 125.1}, {"distance_Å": 1.3, "r²SCAN": 87.73, "LDA": 85.48, "PBE0": 88.24, "ωB97M-V": 88.77, "Hartree–Fock": 91.23, "MP2": 88.36, "CCSD(T)": 89.19, "ZBL": 101.6, "Kr–C": 62.12, "Molière": 77.14}, {"distance_Å": 1.4, "r²SCAN": 58.11, "LDA": 56.24, "PBE0": 58.61, "ωB97M-V": 59.06, "Hartree–Fock": 61.64, "MP2": 58.31, "CCSD(T)": 59.26, "ZBL": 70.15, "Kr–C": 39.63, "Molière": 47.87}, {"distance_Å": 1.5, "r²SCAN": 37.84, "LDA": 36.27, "PBE0": 38.3, "ωB97M-V": 38.73, "Hartree–Fock": 40.81, "MP2": 37.85, "CCSD(T)": 38.65, "ZBL": 49.21, "Kr–C": 25.43, "Molière": 29.85}, {"distance_Å": 1.6, "r²SCAN": 24.4, "LDA": 23.12, "PBE0": 24.85, "ωB97M-V": 25.19, "Hartree–Fock": 26.89, "MP2": 24.34, "CCSD(T)": 25.04, "ZBL": 35.01, "Kr–C": 16.4, "Molière": 18.7}, {"distance_Å": 1.8, "r²SCAN": 9.741, "LDA": 8.831, "PBE0": 10.14, "ωB97M-V": 10.35, "Hartree–Fock": 11.63, "MP2": 9.668, "CCSD(T)": 10.2, "ZBL": 18.36, "Kr–C": 6.898, "Molière": 7.421}, {"distance_Å": 2.0, "r²SCAN": 3.481, "LDA": 2.807, "PBE0": 3.83, "ωB97M-V": 3.953, "Hartree–Fock": 4.981, "MP2": 3.468, "CCSD(T)": 3.852, "ZBL": 10.01, "Kr–C": 2.94, "Molière": 2.982}, {"distance_Å": 2.2, "r²SCAN": 0.908, "LDA": 0.394, "PBE0": 1.197, "ωB97M-V": 1.26, "Hartree–Fock": 2.103, "MP2": 0.957, "CCSD(T)": 1.224, "ZBL": 5.613, "Kr–C": 1.266, "Molière": 1.21}, {"distance_Å": 2.4, "r²SCAN": -0.069, "LDA": -0.466, "PBE0": 0.163, "ωB97M-V": 0.187, "Hartree–Fock": 0.876, "MP2": 0.025, "CCSD(T)": 0.203, "ZBL": 3.216, "Kr–C": 0.55, "Molière": 0.495}, {"distance_Å": 2.6, "r²SCAN": -0.373, "LDA": -0.682, "PBE0": -0.191, "ωB97M-V": -0.19, "Hartree–Fock": 0.366, "MP2": -0.26, "CCSD(T)": -0.143, "ZBL": 1.872, "Kr–C": 0.24, "Molière": 0.204}], "closest_approach": {"about": "The turning point of a head-on collision with that energy in the centre-of-mass frame, by interpolating each method's energies.", "values": [{"energy_eV": 1, "distance_Å": {"r²SCAN": 2.188, "LDA": 2.127, "PBE0": 2.226, "ωB97M-V": 2.234, "Hartree–Fock": 2.37, "MP2": 2.194, "CCSD(T)": 2.23, "ZBL": 2.837, "Kr–C": 2.256, "Molière": 2.243}, "formulas'_errors_in_%_of_r²SCAN's_distance": {"ZBL": 29.7, "Kr–C": 3.1, "Molière": 2.5}, "of_the_methods_but_Hartree–Fock": {"spread_in_%_of_r²SCAN's_distance": 4.9, "against_ZBL": "all stop the atoms closer together"}}, {"energy_eV": 3, "distance_Å": {"r²SCAN": 2.026, "LDA": 1.99, "PBE0": 2.046, "ωB97M-V": 2.053, "Hartree–Fock": 2.118, "MP2": 2.026, "CCSD(T)": 2.047, "ZBL": 2.425, "Kr–C": 1.995, "Molière": 1.999}, "formulas'_errors_in_%_of_r²SCAN's_distance": {"ZBL": 19.7, "Kr–C": -1.5, "Molière": -1.4}, "of_the_methods_but_Hartree–Fock": {"spread_in_%_of_r²SCAN's_distance": 3.1, "against_ZBL": "all stop the atoms closer together"}}, {"energy_eV": 10, "distance_Å": {"r²SCAN": 1.794, "LDA": 1.775, "PBE0": 1.803, "ωB97M-V": 1.808, "Hartree–Fock": 1.836, "MP2": 1.793, "CCSD(T)": 1.804, "ZBL": 2.0, "Kr–C": 1.714, "Molière": 1.735}, "formulas'_errors_in_%_of_r²SCAN's_distance": {"ZBL": 11.5, "Kr–C": -4.5, "Molière": -3.3}, "of_the_methods_but_Hartree–Fock": {"spread_in_%_of_r²SCAN's_distance": 1.8, "against_ZBL": "all stop the atoms closer together"}}, {"energy_eV": 30, "distance_Å": {"r²SCAN": 1.553, "LDA": 1.543, "PBE0": 1.557, "ωB97M-V": 1.56, "Hartree–Fock": 1.574, "MP2": 1.553, "CCSD(T)": 1.559, "ZBL": 1.647, "Kr–C": 1.463, "Molière": 1.499}, "formulas'_errors_in_%_of_r²SCAN's_distance": {"ZBL": 6.0, "Kr–C": -5.8, "Molière": -3.5}, "of_the_methods_but_Hartree–Fock": {"spread_in_%_of_r²SCAN's_distance": 1.1, "against_ZBL": "all stop the atoms closer together"}}, {"energy_eV": 100, "distance_Å": {"r²SCAN": 1.268, "LDA": 1.263, "PBE0": 1.269, "ωB97M-V": 1.271, "Hartree–Fock": 1.277, "MP2": 1.27, "CCSD(T)": 1.272, "ZBL": 1.304, "Kr–C": 1.196, "Molière": 1.246}, "formulas'_errors_in_%_of_r²SCAN's_distance": {"ZBL": 2.8, "Kr–C": -5.7, "Molière": -1.7}, "of_the_methods_but_Hartree–Fock": {"spread_in_%_of_r²SCAN's_distance": 0.7, "against_ZBL": "all stop the atoms closer together"}}, {"energy_eV": 300, "distance_Å": {"r²SCAN": 1.008, "LDA": 1.005, "PBE0": 1.008, "ωB97M-V": 1.009, "Hartree–Fock": 1.01, "MP2": 1.009, "CCSD(T)": 1.01, "ZBL": 1.032, "Kr–C": 0.964, "Molière": 1.023}, "formulas'_errors_in_%_of_r²SCAN's_distance": {"ZBL": 2.4, "Kr–C": -4.4, "Molière": 1.5}, "of_the_methods_but_Hartree–Fock": {"spread_in_%_of_r²SCAN's_distance": 0.5, "against_ZBL": "all stop the atoms closer together"}}, {"energy_eV": 1000, "distance_Å": {"r²SCAN": 0.755, "LDA": 0.753, "PBE0": 0.754, "ωB97M-V": 0.755, "Hartree–Fock": 0.755, "ZBL": 0.773, "Kr–C": 0.729, "Molière": 0.789}, "formulas'_errors_in_%_of_r²SCAN's_distance": {"ZBL": 2.4, "Kr–C": -3.4, "Molière": 4.5}, "of_the_methods_but_Hartree–Fock": {"spread_in_%_of_r²SCAN's_distance": 0.2, "against_ZBL": "all stop the atoms closer together"}}, {"energy_eV": 3000, "distance_Å": {"r²SCAN": 0.555, "LDA": 0.554, "PBE0": 0.555, "ωB97M-V": 0.555, "Hartree–Fock": 0.555, "ZBL": 0.57, "Kr–C": 0.541, "Molière": 0.589}, "formulas'_errors_in_%_of_r²SCAN's_distance": {"ZBL": 2.8, "Kr–C": -2.5, "Molière": 6.1}, "of_the_methods_but_Hartree–Fock": {"spread_in_%_of_r²SCAN's_distance": 0.1, "against_ZBL": "all stop the atoms closer together"}}]}, "momentum_transfer_cross_section": {"about": "The classical scattering integral of 1 − cos θ over the impact area, at that energy in the centre-of-mass frame, by our own quadrature. A calculated curve counts only where it's positive, so the pair's attraction is left out. The nuclear stopping is the energy that the moving atom loses to one at rest, integrated over the impact area, and so is that area times half its loss in a head-on collision. It's for the elements' mean masses, and leaves out electronic stopping.", "values": [{"energy_eV": 100, "area_Å²": {"r²SCAN": 5.76, "LDA": 5.71, "PBE0": 5.77, "ωB97M-V": 5.79, "Hartree–Fock": 5.85, "MP2": 5.77, "CCSD(T)": 5.79, "ZBL": 6.13, "Kr–C": 5.06, "Molière": 5.43}, "formulas'_errors_in_%_of_r²SCAN's_area": {"ZBL": 6.3, "Kr–C": -12.1, "Molière": -5.7}, "nuclear_stopping": {"Ag on Hg": {"energy_in_the_laboratory_eV": 154, "eV_Å²": {"r²SCAN": 403.0, "ZBL": 429.0}}, "Hg on Ag": {"energy_in_the_laboratory_eV": 286, "eV_Å²": {"r²SCAN": 749.0, "ZBL": 797.0}}}}, {"energy_eV": 300, "area_Å²": {"r²SCAN": 3.75, "LDA": 3.73, "PBE0": 3.75, "ωB97M-V": 3.75, "Hartree–Fock": 3.77, "MP2": 3.76, "CCSD(T)": 3.76, "ZBL": 3.9, "Kr–C": 3.37, "Molière": 3.74}, "formulas'_errors_in_%_of_r²SCAN's_area": {"ZBL": 4.1, "Kr–C": -10.0, "Molière": -0.1}, "nuclear_stopping": {"Ag on Hg": {"energy_in_the_laboratory_eV": 461, "eV_Å²": {"r²SCAN": 786.0, "ZBL": 819.0}}, "Hg on Ag": {"energy_in_the_laboratory_eV": 858, "eV_Å²": {"r²SCAN": 1460.0, "ZBL": 1520.0}}}}, {"energy_eV": 1000, "area_Å²": {"r²SCAN": 2.15, "LDA": 2.14, "PBE0": 2.15, "ωB97M-V": 2.15, "Hartree–Fock": 2.15, "ZBL": 2.25, "Kr–C": 1.99, "Molière": 2.31}, "formulas'_errors_in_%_of_r²SCAN's_area": {"ZBL": 4.7, "Kr–C": -7.1, "Molière": 7.4}, "nuclear_stopping": {"Ag on Hg": {"energy_in_the_laboratory_eV": 1538, "eV_Å²": {"r²SCAN": 1500.0, "ZBL": 1570.0}}, "Hg on Ag": {"energy_in_the_laboratory_eV": 2860, "eV_Å²": {"r²SCAN": 2790.0, "ZBL": 2930.0}}}}, {"energy_eV": 3000, "area_Å²": {"r²SCAN": 1.21, "LDA": 1.21, "PBE0": 1.21, "ωB97M-V": 1.21, "Hartree–Fock": 1.21, "ZBL": 1.27, "Kr–C": 1.14, "Molière": 1.35}, "formulas'_errors_in_%_of_r²SCAN's_area": {"ZBL": 4.8, "Kr–C": -6.0, "Molière": 11.4}, "nuclear_stopping": {"Ag on Hg": {"energy_in_the_laboratory_eV": 4613, "eV_Å²": {"r²SCAN": 2540.0, "ZBL": 2660.0}}, "Hg on Ag": {"energy_in_the_laboratory_eV": 8579, "eV_Å²": {"r²SCAN": 4720.0, "ZBL": 4940.0}}}}]}, "electronic_states": {"about": "In r²SCAN. The screening is the energy as a share of the bare nuclei's repulsion. The spin is the excess of electrons with one spin over those with the other, or 2S. Where S² is well over S(S + 1), the determinant mixes several spin states, and its spin needn't be the true ground state's. Other methods' spins are given where their lowest configuration's differs. A dipole is positive if the second atom's end is. The next configuration's energy is over the lowest's, and is given only where one that was run lies within 1 eV. It has to differ in its numbers of σ, π, δ or φ electrons, or of doubly filled orbitals.", "values": [{"distance_Å": 0.4, "screening": 0.0615, "electrons": "43 σ, 52 π, 24 δ, 8 φ", "spin": 1, "S²": 0.76, "highest_filled_level_eV": -5.26, "dipole_D": 0.68, "next_configuration_eV": 0.55, "starts_tried": 8}, {"distance_Å": 0.45, "screening": 0.0482, "electrons": "43 σ, 52 π, 24 δ, 8 φ", "spin": 1, "S²": 0.75, "highest_filled_level_eV": -4.09, "dipole_D": -1.86, "next_configuration_eV": 0.02, "starts_tried": 19}, {"distance_Å": 0.5, "screening": 0.0385, "electrons": "45 σ, 52 π, 24 δ, 6 φ", "spin": 1, "S²": 1.76, "highest_filled_level_eV": -6.23, "dipole_D": -1.12, "spin_in_other_methods": {"LDA": 3, "PBE0": 3, "ωB97M-V": 3, "Hartree–Fock": 3}, "next_configuration_eV": 0.81, "starts_tried": 20}, {"distance_Å": 0.6, "screening": 0.0257, "electrons": "46 σ, 52 π, 24 δ, 5 φ", "spin": 1, "S²": 0.75, "highest_filled_level_eV": -2.74, "dipole_D": 1.78, "starts_tried": 12}, {"distance_Å": 0.7, "screening": 0.0173, "electrons": "46 σ, 53 π, 24 δ, 4 φ", "spin": 1, "S²": 0.76, "highest_filled_level_eV": -2.54, "dipole_D": 0.97, "starts_tried": 10}, {"distance_Å": 0.8, "screening": 0.0117, "electrons": "46 σ, 53 π, 24 δ, 4 φ", "spin": 1, "S²": 0.76, "highest_filled_level_eV": -3.52, "dipole_D": 0.83, "starts_tried": 10}, {"distance_Å": 0.9, "screening": 0.00809, "electrons": "46 σ, 53 π, 24 δ, 4 φ", "spin": 1, "S²": 0.75, "highest_filled_level_eV": -5.57, "dipole_D": 1.26, "next_configuration_eV": 0.7, "starts_tried": 12}, {"distance_Å": 1.0, "screening": 0.00574, "electrons": "45 σ, 54 π, 24 δ, 4 φ", "spin": 3, "S²": 3.77, "highest_filled_level_eV": -6.29, "dipole_D": 0.05, "next_configuration_eV": 0.49, "starts_tried": 13}, {"distance_Å": 1.1, "screening": 0.0041, "electrons": "45 σ, 54 π, 24 δ, 4 φ", "spin": 3, "S²": 3.77, "highest_filled_level_eV": -5.54, "dipole_D": -0.56, "next_configuration_eV": 0.81, "starts_tried": 13}, {"distance_Å": 1.2, "screening": 0.00293, "electrons": "45 σ, 54 π, 24 δ, 4 φ", "spin": 3, "S²": 3.76, "highest_filled_level_eV": -5.52, "dipole_D": -0.37, "next_configuration_eV": 0.4, "starts_tried": 17}, {"distance_Å": 1.3, "screening": 0.00211, "electrons": "46 σ, 53 π, 24 δ, 4 φ", "spin": 1, "S²": 0.76, "highest_filled_level_eV": -4.27, "dipole_D": 1.03, "spin_in_other_methods": {"Hartree–Fock": 3}, "next_configuration_eV": 0.62, "starts_tried": 14}, {"distance_Å": 1.4, "screening": 0.0015, "electrons": "46 σ, 53 π, 24 δ, 4 φ", "spin": 1, "S²": 0.76, "highest_filled_level_eV": -3.58, "dipole_D": 0.18, "next_configuration_eV": 0.09, "starts_tried": 19}, {"distance_Å": 1.5, "screening": 0.00105, "electrons": "47 σ, 52 π, 24 δ, 4 φ", "spin": 1, "S²": 0.76, "highest_filled_level_eV": -3.69, "dipole_D": 0.61, "next_configuration_eV": 0.6, "starts_tried": 9}, {"distance_Å": 1.6, "screening": 0.000721, "electrons": "47 σ, 52 π, 24 δ, 4 φ", "spin": 1, "S²": 0.76, "highest_filled_level_eV": -3.84, "dipole_D": 0.61, "starts_tried": 7}, {"distance_Å": 1.8, "screening": 0.000324, "electrons": "47 σ, 52 π, 24 δ, 4 φ", "spin": 1, "S²": 0.76, "highest_filled_level_eV": -4.03, "dipole_D": 0.61, "starts_tried": 6}, {"distance_Å": 2.0, "screening": 0.000129, "electrons": "47 σ, 52 π, 24 δ, 4 φ", "spin": 1, "S²": 0.76, "highest_filled_level_eV": -4.17, "dipole_D": 0.58, "starts_tried": 6}, {"distance_Å": 2.2, "screening": 3.69e-05, "electrons": "47 σ, 52 π, 24 δ, 4 φ", "spin": 1, "S²": 0.76, "highest_filled_level_eV": -4.27, "dipole_D": 0.54, "starts_tried": 6}, {"distance_Å": 2.4, "screening": -3.05e-06, "electrons": "47 σ, 52 π, 24 δ, 4 φ", "spin": 1, "S²": 0.76, "highest_filled_level_eV": -4.36, "dipole_D": 0.52, "starts_tried": 6}, {"distance_Å": 2.6, "screening": -1.79e-05, "electrons": "47 σ, 52 π, 24 δ, 4 φ", "spin": 1, "S²": 0.76, "highest_filled_level_eV": -4.44, "dipole_D": 0.51, "starts_tried": 6}]}, "convergence_with_the_basis": [{"distance_Å": 0.6, "r²SCAN_eV": {"double_zeta": 2345.7, "triple_zeta": 2318.0, "quadruple_zeta": 2307.7}, "triple_over_quadruple_in_%": 0.4}, {"distance_Å": 1.0, "r²SCAN_eV": {"double_zeta": 317.4, "triple_zeta": 310.5, "quadruple_zeta": 308.4}, "triple_over_quadruple_in_%": 0.7}, {"distance_Å": 1.6, "r²SCAN_eV": {"double_zeta": 24.79, "triple_zeta": 24.4, "quadruple_zeta": 24.31}, "triple_over_quadruple_in_%": 0.4}, {"distance_Å": 2.0, "r²SCAN_eV": {"double_zeta": 3.564, "triple_zeta": 3.481, "quadruple_zeta": 3.465}, "triple_over_quadruple_in_%": 0.5}], "against_VASP": {"about": "How close VASP's PAW files can come. These are other runs than those above: r²SCAN without spin and with Fermi smearing of 0.3 eV, for the pair and its atoms, so that both codes treat spin and occupations alike. The values are free energies. VASP had its PBE-made files, a cubic box of 11 Å and the stated cutoff. Its error is against PySCF with all electrons, and includes those of its frozen cores, its overlapping spheres, its cutoff and its box, and that of PySCF's basis. The box's reached 3.5% in tests with Cs, at 3 eV. VASP's error is given as a percentage only where the all-electron repulsion is over 3 eV. A null is a run that didn't converge or finish, as VASP's may not where its spheres overlap far.", "values": [{"distance_Å": 1.1, "all_electrons_eV": 202.1, "VASP_eV": {"Ag and Hg at 400 eV": 121.3, "Ag_pv and Hg at 400 eV": 183.9, "Ag_sv_GW and Hg_sv_GW at 900 eV": 223.1}, "error_in_%": {"Ag and Hg at 400 eV": -40.0, "Ag_pv and Hg at 400 eV": -9.0, "Ag_sv_GW and Hg_sv_GW at 900 eV": 10.4}}, {"distance_Å": 1.2, "all_electrons_eV": 132.5, "VASP_eV": {"Ag and Hg at 400 eV": 83.98, "Ag_pv and Hg at 400 eV": 121.1, "Ag_sv_GW and Hg_sv_GW at 900 eV": 142.3}, "error_in_%": {"Ag and Hg at 400 eV": -36.6, "Ag_pv and Hg at 400 eV": -8.6, "Ag_sv_GW and Hg_sv_GW at 900 eV": 7.4}}, {"distance_Å": 1.3, "all_electrons_eV": 87.5, "VASP_eV": {"Ag and Hg at 400 eV": 59.26, "Ag_pv and Hg at 400 eV": 80.51, "Ag_sv_GW and Hg_sv_GW at 900 eV": 91.69}, "error_in_%": {"Ag and Hg at 400 eV": -32.3, "Ag_pv and Hg at 400 eV": -8.0, "Ag_sv_GW and Hg_sv_GW at 900 eV": 4.8}}, {"distance_Å": 1.4, "all_electrons_eV": 57.74, "VASP_eV": {"Ag and Hg at 400 eV": 42.23, "Ag_pv and Hg at 400 eV": 54.05, "Ag_sv_GW and Hg_sv_GW at 900 eV": 59.36}, "error_in_%": {"Ag and Hg at 400 eV": -26.9, "Ag_pv and Hg at 400 eV": -6.4, "Ag_sv_GW and Hg_sv_GW at 900 eV": 2.8}}, {"distance_Å": 1.5, "all_electrons_eV": 37.75, "VASP_eV": {"Ag and Hg at 400 eV": 29.96, "Ag_pv and Hg at 400 eV": 36.41, "Ag_sv_GW and Hg_sv_GW at 900 eV": 38.35}, "error_in_%": {"Ag and Hg at 400 eV": -20.6, "Ag_pv and Hg at 400 eV": -3.6, "Ag_sv_GW and Hg_sv_GW at 900 eV": 1.6}}, {"distance_Å": 1.6, "all_electrons_eV": 24.4, "VASP_eV": {"Ag and Hg at 400 eV": 20.92, "Ag_pv and Hg at 400 eV": 24.34, "Ag_sv_GW and Hg_sv_GW at 900 eV": 24.64}, "error_in_%": {"Ag and Hg at 400 eV": -14.2, "Ag_pv and Hg at 400 eV": -0.2, "Ag_sv_GW and Hg_sv_GW at 900 eV": 1.0}}, {"distance_Å": 1.8, "all_electrons_eV": 9.741, "VASP_eV": {"Ag and Hg at 400 eV": 9.426, "Ag_pv and Hg at 400 eV": 10.26, "Ag_sv_GW and Hg_sv_GW at 900 eV": 9.824}, "error_in_%": {"Ag and Hg at 400 eV": -3.2, "Ag_pv and Hg at 400 eV": 5.3, "Ag_sv_GW and Hg_sv_GW at 900 eV": 0.9}}, {"distance_Å": 2.0, "all_electrons_eV": 3.459, "VASP_eV": {"Ag and Hg at 400 eV": 3.607, "Ag_pv and Hg at 400 eV": 3.75, "Ag_sv_GW and Hg_sv_GW at 900 eV": 3.499}, "error_in_%": {"Ag and Hg at 400 eV": 4.3, "Ag_pv and Hg at 400 eV": 8.4, "Ag_sv_GW and Hg_sv_GW at 900 eV": 1.2}}, {"distance_Å": 2.2, "all_electrons_eV": 0.864, "VASP_eV": {"Ag and Hg at 400 eV": 0.966, "Ag_pv and Hg at 400 eV": 0.99, "Ag_sv_GW and Hg_sv_GW at 900 eV": 0.89}}, {"distance_Å": 2.4, "all_electrons_eV": -0.129, "VASP_eV": {"Ag and Hg at 400 eV": -0.076, "Ag_pv and Hg at 400 eV": -0.067, "Ag_sv_GW and Hg_sv_GW at 900 eV": -0.106}}]}, "notes_on_the_results": {"doubts": ["At 1 Å a coupled-cluster amplitude is over 0.25, so one determinant describes the pair poorly, and MP2 and CCSD(T) are less sure there."]}, "run_times": ["a free atom's levels in PySCF, in r²SCAN and then Hartree–Fock, to choose its frozen core, 2 runs (1 atoms): 4 to 8 s each on 16 vCPUs (AMD EPYC).", "all-electron runs of a free atom in PySCF: a search of its configurations in r²SCAN, and then LDA, PBE0, ωB97M-V, Hartree–Fock, MP2 and CCSD(T), 2 runs (1 atoms): 29 to 48 s each on 16 vCPUs (AMD EPYC, Intel Xeon).", "all-electron runs of the pair at each distance in PySCF: a search of its configurations in r²SCAN, and then LDA, PBE0, ωB97M-V, Hartree–Fock, MP2 and CCSD(T) (2 atoms): 4,848 s on 32 vCPUs (AMD EPYC).", "a search of the pair's configurations, in all-electron Hartree–Fock in PySCF (2 atoms): 1,683 s on 32 vCPUs (AMD EPYC).", "all-electron runs of a free atom in PySCF, from each high-spin filling of its s and d orbitals: r²SCAN, LDA, PBE0, ωB97M-V, Hartree–Fock, MP2 and CCSD(T) (1 atoms): 32 s on 16 vCPUs (Intel Xeon).", "all-electron r²SCAN single points without spin in PySCF, of the pair and its atoms (2 atoms): 228 s on 16 vCPUs (AMD EPYC)."]}